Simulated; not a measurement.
{"formula": "Ba2Au3Zn", "space_group": "Fmmm", "property": "orbital make-up of the electronic states", "method": {"name": "r²SCAN, with Löwdin's projections of the states", "program": "our DFT code", "known_error": "In our tests on 61 crystals, our DFT code and VASP agreed within 0.05 eV on a centre and 1 point on a share nine times in ten, but another choice of orbitals often changes a share by 10 to 60% of itself, and typically moves a centre by 0.1 eV, or by 0.3 for an early metal's d and 0.7 for a metal's p."}, "notes": ["Our DFT code projects the states on free atoms' orbitals, made orthogonal by Löwdin's method, and our own script averages over energy, so counts and shares are approximate.", "A shell's centre is the mean energy of the middle 80% of its filled states, over all its element's atoms, and its marks are the means around their 10% and 90% points. Its count includes its share of the bonds, so a formally empty shell has one too.", "In our tests against measurement (in arXiv:1505.05245 and arXiv:2007.11150), r²SCAN put the d states of Zn and Cd 1.6 to 3.2 eV too high.", "Energies are from the Fermi level, and states are counted down to −12 eV, or −17 for Ba 5p and Zn 3d. A shell may have gaps between its marks, so its centre is a mean and needn't be a level. Weight in a distant band can pull a mark far out, and the centre too.", "Densities of states are of both spins, and are converged to about 5%, except beside narrow peaks and in dips. Those at the Fermi level are averaged over about 0.1 eV, so beside a steep edge they take in its tail.", "The empty d shell of Ba is projected on for the shares, and not for the counts.", "The d shell of Ba is wide enough to take in part of the neighbours' states, so its weight at the Fermi level can be too high.", "These states are calculated without spin–orbit coupling, which would split Au 5d and Ba 5p."], "caution": "Some of these results are doubtful; see the notes after them.", "values": {"filled_shells": {"Ba 5p": {"electrons_per_atom": 6.0, "centre_eV": -14.06, "lower_mark_eV": -14.2, "upper_mark_eV": -13.9}, "Au 5d": {"electrons_per_atom": 9.8, "centre_eV": -4.6, "lower_mark_eV": -5.6, "upper_mark_eV": -3.7}, "Zn 3d": {"electrons_per_atom": 10.0, "centre_eV": -7.69, "lower_mark_eV": -7.8, "upper_mark_eV": -7.4}}, "states_at_the_fermi_level_per_eV_per_atom": 0.67, "mean_states_per_eV_per_atom_in_ranges_from_the_fermi_level": {"−1.5 to 0 eV": 0.28, "−0.3 to 0 eV": 0.49, "0 to 0.3 eV": 0.69, "0 to 1.5 eV": 0.76}, "shares_at_the_fermi_level_percent": {"Ba 5d": 48, "Au 5d": 4, "the rest": 48}, "states_at_the_fermi_level_per_eV_per_atom_of_its_element": {"Ba 5d": 0.97, "Au 5d": 0.054, "Zn 3d": 0.005}}, "structure": {"cell": {"a": 8.735, "b": 9.467, "c": 16.367}, "sites": [["Ba", "8f", 0.25, 0.25, 0.25], ["Ba", "8g", 0.2431, 0, 0], ["Au", "8i", 0, 0, 0.1742], ["Au", "16m", 0, 0.2374, 0.413], ["Zn", "8i", 0, 0, 0.3337]], "relaxed_in": "r²SCAN", "starting_structure": "a calculated one from the Open Quantum Materials Database"}, "ground_state": {"method": "r²SCAN", "program": "our DFT code", "energy_above_hull_meV_per_atom": 0, "magnetic_order": "none"}, "notes_on_the_results": {"notes": ["Within 1.5 eV of the Fermi level the density of states, per eV and atom and averaged over about 0.1 eV, is highest (0.97) at +1.15 eV. Within 1.5 eV of the Fermi level it is lowest (0.17) at −0.90 eV.", "The rest of the states lies in shells that aren't named, such as most elements' outer s, or in no orbital, as between the atoms. At the Fermi level it is so large that the named shells are a poor description. Most metals' empty p shells aren't projected on, so their neighbours' counts and shares take in part of that weight."]}, "run_times": {"this_property": ["Our DFT code, r²SCAN single point with density of states, 2 runs (12 atoms, 6×6×6 k-mesh, 11×11×11 k-mesh for the density of states): 55 to 56 s each on 16 vCPUs (AMD EPYC).", "Of these, the runs added for the analysis of the shells (methods run: r²SCAN) used 15 vCPU-minutes.", "Of these, the runs added for the analysis of the Fermi level (methods run: r²SCAN) used 15 vCPU-minutes.", "A calculation may also rest on runs that weren't added for it."]}}